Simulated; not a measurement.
{"formula": "LiSr3As2H", "space_group": "Pnma", "property": "lattice thermal conductivity", "of": {"temperature_K": 300}, "method": {"name": "the phonons' Boltzmann equation with three-phonon, four-phonon and isotope scattering, and wave-like tunnelling between branches, on forces from r²SCAN", "program": "The DFT code, phono3py 4.13 and FourPhonon 1.3, with our own scripts for the force constants", "known_error": "In our test of r²SCAN near 300 K on 44 crystals that are bonded in three dimensions, it lay typically 13% above single crystals' measured values and 50% above polycrystals', and one in ten was off by a factor of 2. None of those was a metal or a magnet, or held hydrogen."}, "notes": ["The crystal is taken as perfectly ordered, and any mixing of its elements on one kind of site, as in a solid solution, would usually lower the conductivity, and greatly if their masses differ widely.", "The conductivity is a mean over directions, for the perfect lattice as it is at 0 K, whether or not that survives to this temperature.", "The force constants were fitted to the forces in 50 randomly displaced supercells, with Born charges found by perturbation theory with r²SCAN.", "The strongest bonds set the cubic forces' share, which says little of a loosely held atom.", "The carriers' medians are weighted by the heat that each mode carries, and that of the free path needn't be the product of the other two. These medians follow whichever modes still carry the heat, so more scattering can raise them.", "Branches are counted from the lowest at each wavevector.", "The phonons' mesh has 165 wavevectors, and a listed mode's share of the heat is that of all its equivalent wavevectors together. The modes nearest Γ also stand for the longer waves that the mesh misses, so their shares, and those of the lowest frequencies, depend on the mesh.", "Tunnelling between branches is in the conductivity, and is left out of the shares of the heat and of the medians.", "Hydrogen's zero-point motion is large, and its effect on the force constants is left out. In our test, r²SCAN gave LiH 1.5 times its measured conductivity, and NaH 3 times a pressed pellet's.", "An element's sites are numbered in the order in which the structure lists them.", "Wavevectors q are in the reciprocal axes of the conventional cell.", "The remaining notes are on the crystal's structure and ground state.", "The gap in r²SCAN is typically 20 to 30% too narrow, by our tests."], "values": {"conductivity_W_per_m_K": 2.3, "conductivity_by_axis_W_per_m_K": {"a": 2.4, "b": 2.9, "c": 1.6}, "isotopically_pure_conductivity_W_per_m_K": 2.4, "conductivity_in_100_nm_grains_W_per_m_K": 1.8, "conductivity_by_axis_within_one_100_nm_grain_W_per_m_K": {"a": 1.8, "b": 2.4, "c": 1.2}, "frequency_below_which_heat_is_carried_in_100_nm_grains_cm-1": {"50%": 61, "90%": 119}, "percent_of_heat_by_the_lowest_three_branches_in_100_nm_grains": 40, "lattice_thermal_diffusivity_mm2_per_s": 1.6, "isochoric_heat_capacity_MJ_per_m3_K": 1.45, "heat_carriers": {"median_free_path_nm": 19, "median_speed_km_per_s": 2.2, "median_lifetime_ps": 9.5, "percent_of_heat_capacity_that_carries_half_the_heat": 1.4}, "frequency_below_which_heat_is_carried_cm-1": {"50%": 54, "90%": 111}, "percent_of_heat_by_frequency_cm-1": {"0 to 20": 5, "20 to 40": 29, "40 to 60": 23, "60 to 80": 17, "80 to 100": 10, "100 to 120": 9, "120 to 140": 4, "over 140": 4}, "percent_of_heat_by_branch": {"1": 16, "2": 15, "3": 17, "4": 5, "5": 7, "6": 3, "7 to 84": 36}, "modes_that_carry_the_most_heat": [{"branch": 3, "at": "q = (1/5, 0, 0)", "equivalent_wavevectors": 2, "frequency_cm-1": 26, "speed_km_per_s": 4.6, "lifetime_ps": 36, "percent_of_heat": 3.4}, {"branch": 3, "at": "q = (0, 1/11, 0)", "equivalent_wavevectors": 2, "frequency_cm-1": 32, "speed_km_per_s": 4.5, "lifetime_ps": 25, "percent_of_heat": 3.0}, {"branch": 3, "at": "q = (1/5, 1/11, 0)", "equivalent_wavevectors": 4, "frequency_cm-1": 40, "speed_km_per_s": 4.4, "lifetime_ps": 13, "percent_of_heat": 2.6}, {"branch": 3, "at": "q = (0, 0, 1/3)", "equivalent_wavevectors": 2, "frequency_cm-1": 35, "speed_km_per_s": 3.5, "lifetime_ps": 23, "percent_of_heat": 2.5}, {"branch": 1, "at": "q = (1/5, 0, 1/3)", "equivalent_wavevectors": 4, "frequency_cm-1": 27, "speed_km_per_s": 2.5, "lifetime_ps": 29, "percent_of_heat": 2.4}, {"branch": 1, "at": "q = (1/5, 1/11, 1/3)", "equivalent_wavevectors": 8, "frequency_cm-1": 31, "speed_km_per_s": 2.3, "lifetime_ps": 18, "percent_of_heat": 1.9}, {"branch": 2, "at": "q = (1/5, 1/11, 0)", "equivalent_wavevectors": 4, "frequency_cm-1": 25, "speed_km_per_s": 2.8, "lifetime_ps": 25, "percent_of_heat": 1.9}, {"branch": 1, "at": "q = (1/5, 0, 0)", "equivalent_wavevectors": 2, "frequency_cm-1": 15, "speed_km_per_s": 2.8, "lifetime_ps": 50, "percent_of_heat": 1.7}], "heat_capacity_weighted_anharmonic_linewidth_percent_of_frequency": 1.6, "cubic_forces_at_classical_thermal_displacements_percent_of_harmonic": 18, "four_phonon_percent_of_heat_carrying_phonons_scattering": 11, "tunnelling_percent_of_conductivity": 7}, "structure": {"cell": {"a": 12.055, "b": 4.473, "c": 12.619}, "sites": [["Li", "4c", 0.1349, 0.25, 0.1431], ["Sr", "4c", 0.0624, 0.25, 0.3787], ["Sr", "4c", 0.2055, 0.25, 0.702], ["Sr", "4c", 0.3687, 0.25, 0.4399], ["As", "4c", 0.3127, 0.25, 0.0153], ["As", "4c", 0.4751, 0.25, 0.6759], ["H", "4c", 0.2385, 0.25, 0.2763]], "relaxed_in": "r²SCAN", "starting_structure": "a calculated one from the Materials Project"}, "ground_state": {"method": "r²SCAN", "program": "dft", "energy_above_hull_meV_per_atom": 0, "magnetic_order": "none"}, "notes_on_the_results": {"notes": ["The conductivity would be 16% higher without four-phonon scattering, and 1% lower in the relaxation-time approximation.", "Our own correction for the longest sound waves, which phono3py's mesh samples poorly, gives 12% of the conductivity.", "The grains' walls are taken to scatter every phonon. The conductivity in grains includes 0.17 W/(m K) of tunnelling, which was calculated again with the walls' scattering added to the modes' widths. The values by axis within one grain include tunnelling.", "Tunnelling isn't calculated again for the mean values without four-phonon scattering and with one isotope of each element, but is held at 0.17 W/(m K).", "By the fitted force constants, the lowest optical mode at Γ is 58 cm⁻¹, moving the atoms mostly along b, with 72% of its kinetic energy on Sr (56% on Sr1 and 13% on Sr3) and 28% on As (22% on As1); and the lowest mode of the waves that double the cell, at q = (0, 0, 1/2), is 36 cm⁻¹, moving the atoms mostly along b, with 65% of its kinetic energy on Sr (26% on Sr1 and 20% on Sr3) and 34% on As (18% on As1 and 16% on As2). Under 40 cm⁻¹ the fit can be off by tens of cm⁻¹, and can hide a weak instability. A mode can be low because its atoms are heavy, so these shares needn't show which atom is held most loosely.", "A separate calculation of its harmonic spectrum, by frozen waves, found no imaginary mode at its own wavevectors."]}, "run_times": {"this_property": ["Drawing of randomly displaced supercells: 2 s on 4 vCPUs (Intel Xeon).", "r²SCAN single point, 54 runs: from 18 s (84 atoms, 4 k-points) to 2.6 min (140 atoms, 2×2×2 k-mesh) on 16 vCPUs (Intel Xeon), summing to 50 min.", "r²SCAN DFPT permittivity and Born charges with their ground state (28 atoms, 24 k-points, further k-points of its own for the field's response): 3.6 min on 16 vCPUs (Intel Xeon).", "phono3py and FourPhonon, phonon Boltzmann transport with three-phonon scattering and randomly sampled four-phonon processes, after a fit of force constants to given forces (28 atoms, 165 three-phonon q-points): 5.5 min on 16 vCPUs (AMD EPYC).", "Together these used 16 vCPU-hours."]}}